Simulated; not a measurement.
{"conductor": "Ru (hcp)", "boundary": "Σ7 (21-30)[0001] symmetric tilt boundary", "disorientation_deg": 21.8, "guest": "Sn", "series": ["The resistance that guests add to the Σ7 (21-30)[0001] symmetric tilt boundary of Ru (hcp)", "The resistance that Sn adds to conductors' grain boundaries"], "method": "Landauer transmission at zero bias between two semi-infinite perfect crystals, from plane-wave PAW DFT in our DFT code, in r²SCAN, PBEsol and LAK (the meta-GGA of Lebeda, Aschebrock and Kümmel), all on one structure. The junction's potential comes from a slab of 109 atoms, with about 15 Å or more of each crystal, k-points that span 38 Å or more, a Gaussian smearing of 0.1 eV and no search for lower electronic states. Each crystal's potential comes from a bulk run of its own. The plane waves fade out smoothly around 450 eV in r²SCAN, 360 eV in PBEsol and 570 eV in LAK. The conductance per area, G, is averaged over the electrons' energies at 300 K, with the atoms at rest, and is summed over 841 inequivalent k-points in r²SCAN, which the program refined. With G₁ and G₂ the perfect crystals' ballistic conductances, the specific resistance is 1/G − (1/G₁ + 1/G₂)/2, a formula that takes the arriving electrons' directions to be randomised. 1 fΩ m² is 10⁻¹⁵ Ω m². Those sizes and methods are of the cell with 3.28 guests per nm². The clean boundary has the same cutoffs, in its own repeat.", "structure_found_by": "The clean boundary is flat, ordered and at 0 K. 1,330 trials on interatomic potentials, ranked by the learned potential PET-MAD, proposed its forms. r²SCAN relaxed the best in a periodic bicrystal, whose boundaries are about 12 Å apart, and this is the lowest that ended soundly, or the simplest that ties with it. It was then set between two perfect crystals at r²SCAN's lattice, which were held at the offset of that bicrystal's grains, and r²SCAN relaxed the 18 Å between them again, in a slab with about 7 Å or more of each. At 1.64 guests per nm², a learned potential proposed the guest's sites, r²SCAN relaxed 7 of them, and the lowest sound one was taken. Each denser cell starts from that site in a smaller repeat, with no new search, so it needn't be the lowest form at its coverage, and whether it would form wasn't calculated. Every cell was relaxed as a bicrystal with guests at one of its two boundaries, whose grains could part and slide, and then between perfect crystals as the clean one was. The guests are an ordered array, and not a random one. The dilute guest had no moment over 0.1 μB, so no cell has spin.", "tests": "On 15 ordered grain boundaries in 11 conductors, 25 Å of each crystal in the slab changed the resistance by at most 0.5%. Relaxing a region about 10 Å thicker around each of those boundaries changed its resistance by at most 2%. As a second code, SIESTA with TBtrans repeated 200 of our smaller ordered boundaries in PBEsol, on the same structures and by the same formula. Of those, 95 had a guest, and 183 were drawn at random. It gave no result on 2 more. Our DFT code's whole resistance differed from SIESTA's by a median 1.3%, and by at most 20%. In seven null tests, in which the guest was the host's own atom in a shaken supercell, the resistance came within 1.5% of the clean boundary's, and our margin for a real change is twice that. Without the refined run, what the guests add in the main method moved by a median 0.2% of the clean boundary's resistance, and by at most 3%, in 51 cells of 19 cases. A null test at copper's coherent twin was then 3.6% off, so without that run the margin is 7% at a boundary that reflects under a tenth.", "lab_check": "We found no usable measurement of what a known amount of an impurity adds to a boundary's resistance. On elemental metals' clean boundaries this method missed its lab check, as in earlier studies, since real polycrystals resisted up to several times as much.", "the_dilute_site": {"about": "In r²SCAN, PBEsol and RPBE, on r²SCAN's structures, scaled to each method's lattice, at a fixed length and at 0 K. A negative energy favours the boundary over the guest's lowest site in the bulk. In 20 tests, twice the area moved such an energy by about 0.04 eV on average (3 to 6% of the mean size), and by 0.2 eV at most. The lab check above isn't of these energies.", "sort": "in place of Ru", "distance_from_the_boundary's_plane_A": 0.69, "segregation_energy_eV": {"r²SCAN": -1.57, "PBEsol": -1.64, "RPBE": -1.5}}, "by_coverage": [{"guests_per_nm2": 1.64, "guests'_spacing_along_their_rows_and_between_those_A": [8.3, 7.3], "doubts": ["Some of these results are doubtful; see the notes after them."], "results": {"r²SCAN": {"specific_resistance_fOhm_m2": 0.749, "conductance_per_fOhm_m2": 0.6992, "perfect_crystal's_ballistic_conductance_per_fOhm_m2": 1.47, "percent_of_channels_reflected": 52.3, "program's_estimate_of_the_k_sum's_error_in_the_conductance_percent": 0.7}, "PBEsol": {"specific_resistance_fOhm_m2": 0.746, "conductance_per_fOhm_m2": 0.6988, "perfect_crystal's_ballistic_conductance_per_fOhm_m2": 1.46, "percent_of_channels_reflected": 52.1, "program's_estimate_of_the_k_sum's_error_in_the_conductance_percent": 0.7}, "LAK": {"specific_resistance_fOhm_m2": 0.762, "conductance_per_fOhm_m2": 0.6935, "perfect_crystal's_ballistic_conductance_per_fOhm_m2": 1.47, "percent_of_channels_reflected": 52.8, "program's_estimate_of_the_k_sum's_error_in_the_conductance_percent": 0.7}}, "clean_boundary's_specific_resistance_fOhm_m2": {"r²SCAN": 0.576, "PBEsol": 0.579, "LAK": 0.579}, "added_resistance_fOhm_m2": {"r²SCAN": 0.173, "PBEsol": 0.166, "LAK": 0.183}, "added_as_percent_of_the_clean": {"r²SCAN": 30, "PBEsol": 29, "LAK": 32}, "agreement": "All 3 methods with a value have it raise the resistance, by 29% to 32%.", "in_r²SCAN": {"guest's_neighbours_within_1.25_times_its_shortest_bonds_A": {"Ru": [2.71, 2.74, 2.77, 2.89, 2.89, 2.94, 2.94, 2.97, 2.97, 3.03, 3.03, 3.29, 3.36]}, "widening_over_the_clean_boundary_A": 0.08, "grains'_slide_from_the_start_A": 0.03, "largest_change_in_a_distance_under_3.5_A_from_the_start_A": 0.03, "guest's_Bader_charge_e": 0.6}, "notes_on_the_results": {"doubts": ["In r²SCAN and PBEsol and LAK this cell or the clean one lacks the second, refined self-consistent run, so their difference is less sure."]}}, {"guests_per_nm2": 3.28, "guests'_spacing_along_their_rows_and_between_those_A": [4.3, 7.2], "doubts": ["Some of these results are doubtful; see the notes after them."], "results": {"r²SCAN": {"specific_resistance_fOhm_m2": 0.888, "conductance_per_fOhm_m2": 0.6368, "perfect_crystal's_ballistic_conductance_per_fOhm_m2": 1.47, "percent_of_channels_reflected": 56.5, "program's_estimate_of_the_k_sum's_error_in_the_conductance_percent": 0.8}, "PBEsol": {"specific_resistance_fOhm_m2": 0.876, "conductance_per_fOhm_m2": 0.6403, "perfect_crystal's_ballistic_conductance_per_fOhm_m2": 1.46, "percent_of_channels_reflected": 56.1, "program's_estimate_of_the_k_sum's_error_in_the_conductance_percent": 0.8}, "LAK": {"specific_resistance_fOhm_m2": 0.912, "conductance_per_fOhm_m2": 0.6271, "perfect_crystal's_ballistic_conductance_per_fOhm_m2": 1.47, "percent_of_channels_reflected": 57.2, "program's_estimate_of_the_k_sum's_error_in_the_conductance_percent": 0.8}}, "clean_boundary's_specific_resistance_fOhm_m2": {"r²SCAN": 0.576, "PBEsol": 0.579, "LAK": 0.579}, "added_resistance_fOhm_m2": {"r²SCAN": 0.312, "PBEsol": 0.296, "LAK": 0.334}, "added_as_percent_of_the_clean": {"r²SCAN": 54, "PBEsol": 51, "LAK": 58}, "agreement": "All 3 methods with a value have it raise the resistance, by 51% to 58%.", "in_r²SCAN": {"guest's_neighbours_within_1.25_times_its_shortest_bonds_A": {"Ru": [2.73, 2.75, 2.75, 2.91, 2.91, 2.91, 2.91, 2.98, 2.98, 2.98, 2.98]}, "widening_over_the_clean_boundary_A": 0.16, "grains'_slide_from_the_start_A": 0.11, "largest_change_in_a_distance_under_3.5_A_from_the_start_A": 0.18, "guest's_Bader_charge_e": 0.6}, "notes_on_the_results": {"doubts": ["In r²SCAN and PBEsol and LAK this cell or the clean one lacks the second, refined self-consistent run, so their difference is less sure."]}}], "the_boundary": {"about": "In r²SCAN, for the clean boundary in the periodic bicrystal. A bond joins atoms within 3.24 Å. An atom is disturbed if its neighbours lie, as a root mean square, over a tenth of the shortest bond from their places in either grain.", "lattice_constants_A": [2.704, 2.704, 4.262], "energy_J_m2": 1.841, "excess_volume_A3_per_A2": 0.29, "repeat's_area_A2": 30.5, "the_boundary's_plane_is": "no mirror or glide plane", "disturbed_atoms_per_nm2": 32.8, "net_bonds_missing_per_nm2": 9.8, "shortest_distances_A": {"bicrystal": {"Ru–Ru": 2.38}, "bulk": {"Ru–Ru": 2.64}}}, "structure_at_3.28_guests_per_nm2": {"guest's_place_among_the_atoms_between_counted_from_0": 20, "repeat_in_the_plane_A": [[4.2623, 0.0, 0.0], [0.0, 7.1544, 0.0]], "lower_crystal": {"fills_the_heights_below_A": 3.182, "vectors_A": [[4.2623, 0.0, 0.0], [0.0, 7.1544, 0.0], [0.0, -2.5551, 0.8851]], "atoms_A": [["Ru", 1.067, 1.724, 5.689], ["Ru", 3.198, 3.257, 5.984]]}, "atoms_between_A": [["Ru", 3.198, 3.766, 3.333], ["Ru", 1.067, 6.83, 3.914], ["Ru", 3.198, 1.21, 4.214], ["Ru", 1.067, 4.276, 4.809], ["Ru", 3.198, 5.815, 5.089], ["Ru", 1.067, 1.717, 5.697], ["Ru", 3.198, 3.247, 5.985], ["Ru", 1.066, 6.332, 6.552], ["Ru", 3.198, 0.711, 6.904], ["Ru", 1.066, 3.761, 7.459], ["Ru", 3.197, 5.303, 7.71], ["Ru", 1.066, 1.227, 8.381], ["Ru", 3.197, 2.756, 8.705], ["Ru", 1.066, 5.815, 9.138], ["Ru", 3.197, 0.178, 9.5], ["Ru", 1.066, 3.264, 10.174], ["Ru", 3.197, 4.791, 10.325], ["Ru", 1.066, 0.668, 11.06], ["Ru", 3.197, 2.259, 11.384], ["Ru", 1.066, 5.458, 11.69], ["Sn", 3.197, 7.131, 12.924], ["Ru", 3.197, 4.4, 12.924], ["Ru", 1.065, 2.756, 12.923], ["Ru", 1.065, 5.459, 14.157], ["Ru", 3.196, 2.259, 14.461], ["Ru", 1.065, 0.669, 14.787], ["Ru", 3.196, 4.79, 15.52], ["Ru", 1.065, 3.262, 15.677], ["Ru", 3.196, 0.178, 16.347], ["Ru", 1.065, 5.815, 16.709], ["Ru", 3.196, 2.757, 17.147], ["Ru", 1.065, 1.229, 17.468], ["Ru", 3.196, 5.306, 18.136], ["Ru", 1.065, 3.764, 18.384], ["Ru", 3.196, 0.709, 18.945], ["Ru", 1.065, 6.33, 19.295], ["Ru", 3.196, 3.247, 19.858], ["Ru", 1.065, 1.716, 20.148], ["Ru", 3.196, 5.815, 20.761], ["Ru", 1.065, 4.275, 21.036], ["Ru", 3.196, 1.213, 21.636]], "upper_crystal": {"fills_the_heights_above_A": 21.78, "vectors_A": [[-4.2623, 0.0, 0.0], [0.0, -7.1544, 0.0], [0.0, 2.5551, 0.8851]], "atoms_A": [["Ru", 3.196, 5.304, 18.092], ["Ru", 1.065, 3.771, 18.387]]}}, "run_times": ["r²SCAN relaxation between two leads, in our DFT code (73 atoms): 12 s on one H200.", "r²SCAN relaxation of a bicrystal and its third vector, in our DFT code (108 atoms): 107 s on 32 vCPUs (AMD EPYC).", "r²SCAN relaxation of a bicrystal and its third vector, in our DFT code (108 atoms): 14 s on one H200.", "r²SCAN relaxation between two leads, in our DFT code (146 atoms): 20 s on one H100.", "r²SCAN transmission in our DFT code, 3 runs (109 to 218 atoms): 1,164 to 4,051 s each on 32 vCPUs (AMD EPYC, Intel Xeon).", "PBEsol transmission in our DFT code, 3 runs (109 to 218 atoms): 3,491 to 5,636 s each on 32 vCPUs (Intel Xeon).", "LAK transmission in our DFT code, 3 runs (109 to 218 atoms): 1,384 to 3,828 s each on 32 vCPUs (AMD EPYC, Intel Xeon).", "r²SCAN relaxation of a bicrystal and its third vector, in our DFT code, 2 runs (54 atoms): 72 to 205 s each on 16 vCPUs (AMD EPYC).", "r²SCAN relaxation between two leads, in our DFT code (73 atoms): 97 s on 32 vCPUs (AMD EPYC)."]}